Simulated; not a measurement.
{"material": "amorphous SiO₂/largely crystalline HfO₂ with an oxide layer of 50% B and 50% Mo", "family": "dipole layers between amorphous silica and largely crystalline hafnia", "design": {"dopant": "Mo", "codopant": "B", "share": 50}, "added_cations_1e14_per_cm2": {"B": 3.63, "Mo": 3.63}, "method": "Learned potentials made this structure. NEP89 quenched the two films, and PET-MAD relaxed them, and then, with every mass set to 25 u, melted the middle of the stack at 5000 K, held it at 3200 K for 4.5 ps, cooled it to 1400 K in 9 ps and then to 100 K, and relaxed it. r²SCAN at 500 eV (PAW, Γ point, dipole correction) then relaxed it for up to 12 steps, towards 0.12 eV/Å. Atoms tagged 0 stayed where the potentials put them, and those tagged 2 moved as one body. The undoped stacks' and crystalline oxides' values were calculated beforehand in the DFT code, with the same PAW files. A threshold shift is the vacuum step of a blank, which is the same stack with a layer of HfO₂, less this stack's.", "check_against_measurements": "This method missed its check: for six elements, differences between mean shifts were 0.32 V off, where 0.25 was allowed and predicting no change gives 0.44. That supports a large change's direction, and not its size. The other quantities are unchecked. No measured shift was compared for B. No measured shift was compared for Mo.", "limits": "There is no silicon channel, gate metal or fixed charge, and the layer was put at the interface by hand. The potentials have no explicit long-range electrostatics. PET-MAD's energies favour large dipoles more than r²SCAN's do, so it probably exaggerates differences between layers. The slab's free faces can set its gap. The melt's height is fixed by an assumed volume for each oxide, which the added thickness mostly repeats.", "note": "This is one small glass. Its step scatters from glass to glass by 0.6 to 1.2 V, depending on the layer, so only the mean of many is a prediction. A state's shares are as the DFT code divides it among the atoms, and another division would give other shares.", "zero_of_the_shifts": "The blank only adds HfO₂ to HfO₂, which should shift nothing, yet its vacuum step lies 0.26 ± 0.05 V from that of the stack with no layer, for an unknown cause. So the zero of these shifts is unsure by about that much, and those from the blank were mostly more negative than the measured ones. This layer's mean shift is negative from the blank and positive from the stack with no layer, so the calculation doesn't show which way it moves a threshold.", "threshold_shift_of_all_cells_V": {"mean": -0.224, "standard_error": 0.072, "cells": 122, "mean_from_the_stack_with_no_layer": 0.048}, "r2SCAN": {"vacuum_step_hafnia_less_silica_eV": -3.505, "slab_gap_eV": 0.598, "highest_filled_state_shares": {"Si": 0.05, "O": 0.94, "Hf": 0.0, "B": 0.0, "Mo": 0.0}, "lowest_empty_state_shares": {"Si": 0.0, "O": 0.38, "Hf": 0.04, "B": 0.0, "Mo": 0.57}, "threshold_shift_V": 1.664, "largest_force_left_eV_per_angstrom": 1.281, "dopants": {"B": {"effective_coordination_number": 2.96, "oxygen_bond_angstrom": 1.366, "share_of_its_oxygens_on_Si": 0.27, "share_of_its_oxygens_on_Hf": 0.55}, "Mo": {"effective_coordination_number": 4.27, "oxygen_bond_angstrom": 1.803, "share_of_its_oxygens_on_Si": 0.06, "share_of_its_oxygens_on_Hf": 0.59}}, "Si_O_Si_bridges": 46, "oxygens_on_one_Si": 5, "O_O_bonds": 0}, "structure_from_the_learned_potentials": {"cell_angstrom": [10.5, 10.5, 30.0], "elements": "Si O O O O Si Si O O O Si O Si O O Si Si O Si Si O O O O O O O Si O O Si O O O O O O O Si O Si Si O O Si O Si O O O O Si O O O O Si O O O Si O O Si O O Si O O Si Si Si O O O O Hf O O Hf Hf O O O O O Hf O O O O O Hf O O O Hf O O O O O O Hf O O Hf Hf Hf O O O O O Hf O O Hf Hf Hf O O Hf O O Hf O O O O Hf Hf O O Hf O Hf O Hf Hf O Hf Hf O O O O O B Mo B O O Mo O O Mo O O O O B O O O O Mo O B O", "tags": "11111010010010001101010101001101001111001001101010010010000111100101101111211121121112111212112221221111212212122111111222222121212211222212222211111111111111111111111111", "positions_angstrom": [[7.315, 9.749, 13.728], [7.061, 6.593, 12.028], [2.517, 8.413, 11.299], [9.31, 7.289, 13.283], [6.364, 2.379, 15.563], [1.683, 9.349, 6.006], [9.101, 6.929, 9.697], [3.358, 4.165, 8.602], [4.925, 0.256, 5.763], [8.098, 7.995, 10.348], [9.61, 0.079, 6.19], [5.833, 0.377, 8.23], [3.405, 1.74, 11.461], [0.012, 7.313, 8.882], [5.95, 8.423, 5.434], [5.747, 9.278, 8.5], [8.02, 2.547, 10.07], [2.961, 3.218, 11.995], [7.364, 8.308, 6.278], [6.351, 2.213, 11.727], [2.105, 6.207, 7.849], [0.618, 4.279, 12.4], [8.967, 1.576, 6.012], [4.992, 5.258, 15.398], [4.511, 8.769, 7.555], [5.725, 8.827, 10.018], [7.072, 8.589, 7.861], [4.584, 9.181, 5.961], [9.34, 3.333, 10.59], [2.425, 0.525, 11.952], [1.116, 0.447, 8.311], [4.939, 1.44, 11.865], [8.209, 4.13, 6.702], [3.106, 8.949, 5.283], [7.416, 5.974, 14.632], [2.865, 5.92, 12.32], [6.586, 3.31, 10.497], [6.944, 9.221, 12.303], [8.014, 2.541, 6.934], [8.266, 6.064, 8.603], [8.076, 6.169, 13.164], [0.682, 6.831, 7.478], [0.907, 7.991, 6.399], [0.246, 9.355, 12.028], [6.547, 8.014, 11.267], [1.533, 2.036, 8.296], [9.995, 8.736, 13.309], [8.243, 2.182, 8.506], [1.66, 4.885, 10.254], [2.145, 10.183, 7.318], [6.48, 2.259, 6.526], [1.632, 9.753, 11.25], [10.131, 0.107, 7.748], [10.202, 5.732, 6.822], [7.65, 1.337, 11.157], [7.892, 6.78, 6.109], [8.597, 5.654, 7.053], [3.987, 2.076, 7.336], [8.492, 9.428, 5.871], [9.71, 5.936, 10.823], [2.081, 4.578, 11.801], [3.687, 6.499, 9.911], [9.223, 1.848, 16.33], [5.31, 1.259, 6.967], [0.48, 10.253, 5.312], [3.477, 1.793, 9.864], [3.064, 2.584, 8.534], [1.226, 10.288, 9.784], [4.964, 7.62, 11.937], [2.675, 5.5, 9.169], [3.558, 7.153, 11.406], [9.718, 4.542, 11.608], [3.659, 0.674, 20.936], [7.253, 10.174, 16.809], [1.91, 9.315, 22.903], [6.723, 8.763, 14.903], [7.092, 9.402, 18.817], [5.339, 9.092, 19.544], [8.908, 9.315, 22.902], [7.386, 1.993, 17.184], [1.925, 6.973, 20.652], [3.66, 8.989, 24.716], [2.609, 6.21, 16.606], [8.649, 4.7, 12.8], [0.198, 0.083, 21.045], [1.905, 1.342, 22.702], [0.113, 4.016, 19.437], [2.77, 9.465, 16.251], [0.289, 5.434, 20.994], [5.409, 4.063, 22.902], [7.182, 0.079, 21.06], [8.91, 4.067, 22.905], [5.374, 7.306, 20.569], [9.43, 7.826, 18.648], [3.658, 1.296, 24.656], [0.158, 6.548, 24.667], [3.66, 10.428, 23.185], [2.421, 3.708, 14.953], [7.159, 6.547, 24.661], [1.91, 4.066, 22.9], [0.102, 8.097, 20.841], [8.932, 5.199, 19.303], [5.132, 3.144, 19.802], [5.573, 1.284, 20.574], [0.162, 3.737, 24.715], [7.382, 7.934, 20.293], [5.408, 7.842, 24.292], [0.158, 10.43, 23.186], [7.105, 4.16, 19.602], [7.158, 3.737, 24.717], [2.163, 3.196, 19.706], [0.158, 8.99, 24.715], [8.906, 1.343, 22.705], [3.444, 5.414, 21.052], [3.76, 4.452, 19.363], [3.539, 7.976, 20.949], [1.184, 1.152, 15.316], [8.803, 1.394, 20.548], [8.951, 6.754, 20.598], [8.908, 7.843, 24.293], [8.91, 6.594, 22.708], [3.66, 6.546, 24.664], [5.408, 2.591, 24.291], [5.406, 1.342, 22.706], [0.158, 1.296, 24.658], [1.821, 1.451, 20.609], [7.157, 8.988, 24.716], [6.486, 1.028, 18.734], [5.406, 6.59, 22.708], [5.36, 5.823, 19.119], [8.909, 2.591, 24.291], [1.908, 7.844, 24.296], [8.726, 2.711, 18.885], [7.179, 5.518, 21.098], [0.159, 5.182, 23.193], [5.41, 9.313, 22.9], [3.66, 5.18, 23.191], [7.16, 1.296, 24.663], [6.843, 5.913, 16.431], [7.159, 5.179, 23.19], [1.908, 6.594, 22.711], [1.909, 2.592, 24.288], [7.16, 10.43, 23.189], [3.659, 3.738, 24.716], [0.72, 8.709, 14.461], [3.741, 3.743, 17.383], [6.586, 7.96, 17.135], [8.673, 6.348, 16.945], [6.525, 2.008, 14.268], [3.431, 4.692, 15.943], [9.65, 6.966, 17.579], [0.132, 9.586, 17.157], [1.868, 5.705, 18.817], [0.224, 2.713, 15.902], [6.916, 4.074, 17.504], [7.237, 2.647, 20.951], [1.205, 9.853, 15.799], [0.431, 6.713, 17.136], [1.313, 0.403, 18.942], [1.631, 8.334, 18.96], [10.483, 2.593, 20.788], [1.607, 6.265, 17.564], [6.512, 2.877, 13.222], [8.942, 9.817, 13.912], [9.017, 10.3, 19.176], [6.708, 0.689, 13.997], [0.274, 9.427, 19.348], [10.209, 3.844, 14.806], [6.838, 8.998, 16.225], [0.623, 3.577, 17.424]]}, "structure_after_r2SCAN": {"cell_angstrom": [10.5, 10.5, 30.0], "elements": "Si O O O O Si Si O O O Si O Si O O Si Si O Si Si O O O O O O O Si O O Si O O O O O O O Si O Si Si O O Si O Si O O O O Si O O O O Si O O O Si O O Si O O Si O O Si Si Si O O O O Hf O O Hf Hf O O O O O Hf O O O O O Hf O O O Hf O O O O O O Hf O O Hf Hf Hf O O O O O Hf O O Hf Hf Hf O O Hf O O Hf O O O O Hf Hf O O Hf O Hf O Hf Hf O Hf Hf O O O O O B Mo B O O Mo O O Mo O O O O B O O O O Mo O B O", "tags": "11111010010010001101010101001101001111001001101010010010000111100101101111211121121112111212112221221111212212122111111222222121212211222212222211111111111111111111111111", "positions_angstrom": [[7.425, 9.938, 13.645], [7.458, 7.208, 12.559], [2.955, 8.597, 11.232], [9.854, 7.286, 13.586], [6.558, 2.689, 15.611], [1.683, 9.349, 6.006], [9.088, 6.96, 9.683], [3.358, 4.165, 8.602], [4.925, 0.256, 5.763], [8.066, 8.013, 10.363], [9.61, 0.079, 6.19], [5.833, 0.377, 8.23], [3.472, 1.872, 11.48], [0.012, 7.313, 8.882], [5.95, 8.423, 5.434], [5.747, 9.278, 8.5], [8.023, 2.64, 10.05], [3.005, 3.344, 12.005], [7.364, 8.308, 6.278], [6.401, 2.364, 11.759], [2.105, 6.207, 7.849], [0.647, 4.35, 12.402], [8.967, 1.576, 6.012], [5.302, 5.861, 15.639], [4.511, 8.769, 7.555], [5.705, 8.861, 10.036], [7.072, 8.589, 7.861], [4.584, 9.181, 5.961], [9.296, 3.48, 10.625], [2.514, 0.646, 11.975], [1.116, 0.447, 8.311], [4.991, 1.606, 11.964], [8.209, 4.13, 6.702], [3.106, 8.949, 5.283], [7.878, 6.131, 14.938], [2.879, 6.053, 12.268], [6.598, 3.421, 10.491], [6.613, 9.578, 12.303], [8.014, 2.541, 6.934], [8.266, 6.064, 8.603], [8.439, 6.398, 13.425], [0.682, 6.831, 7.478], [0.907, 7.991, 6.399], [0.623, 9.234, 12.106], [6.628, 8.168, 11.334], [1.533, 2.036, 8.296], [10.303, 8.798, 13.398], [8.243, 2.182, 8.506], [1.644, 4.946, 10.262], [2.145, 10.183, 7.318], [6.48, 2.259, 6.526], [1.882, 9.811, 11.227], [10.131, 0.107, 7.748], [10.202, 5.732, 6.822], [7.685, 1.474, 11.193], [7.892, 6.78, 6.109], [8.597, 5.654, 7.053], [3.987, 2.076, 7.336], [8.492, 9.428, 5.871], [9.7, 6.06, 10.886], [2.103, 4.686, 11.804], [3.743, 6.478, 9.85], [9.273, 2.302, 16.503], [5.31, 1.259, 6.967], [0.48, 10.253, 5.312], [3.535, 1.858, 9.888], [3.064, 2.584, 8.534], [1.298, 10.302, 9.8], [5.243, 7.278, 11.879], [2.675, 5.5, 9.169], [3.745, 7.155, 11.32], [9.723, 4.66, 11.658], [3.758, 1.124, 21.179], [7.36, 10.604, 16.939], [2.003, 9.792, 23.142], [6.969, 9.091, 15.016], [7.13, 9.806, 18.949], [5.403, 9.308, 19.587], [9.001, 9.792, 23.14], [7.416, 2.376, 17.316], [2.065, 7.439, 20.89], [3.753, 9.466, 24.955], [2.871, 6.726, 16.856], [8.755, 4.9, 12.942], [0.292, 0.539, 21.292], [1.998, 1.82, 22.94], [0.173, 4.42, 19.691], [2.873, 9.81, 16.573], [0.404, 5.898, 21.216], [5.502, 4.541, 23.14], [7.242, 0.542, 21.296], [9.003, 4.544, 23.144], [5.516, 7.656, 20.765], [9.696, 8.189, 18.928], [3.752, 1.774, 24.895], [0.251, 7.026, 24.905], [3.754, 10.905, 23.424], [2.895, 4.338, 14.961], [7.252, 7.024, 24.9], [2.003, 4.544, 23.139], [0.21, 8.576, 21.13], [8.995, 5.584, 19.614], [5.193, 3.576, 20.01], [5.663, 1.771, 20.799], [0.255, 4.214, 24.954], [7.512, 8.386, 20.48], [5.502, 8.32, 24.53], [0.251, 10.907, 23.425], [7.164, 4.603, 19.818], [7.251, 4.215, 24.956], [2.252, 3.647, 19.944], [0.251, 9.468, 24.954], [9.0, 1.821, 22.944], [3.583, 5.853, 21.261], [3.829, 4.893, 19.537], [3.693, 8.388, 21.22], [1.424, 1.607, 15.727], [8.896, 1.809, 20.758], [9.06, 7.197, 20.837], [9.001, 8.321, 24.531], [9.003, 7.072, 22.946], [3.753, 7.024, 24.902], [5.501, 3.069, 24.53], [5.5, 1.82, 22.944], [0.252, 1.774, 24.897], [1.917, 1.902, 20.838], [7.25, 9.466, 24.955], [6.53, 1.404, 18.934], [5.5, 7.068, 22.947], [5.521, 6.171, 19.323], [9.002, 3.069, 24.53], [2.001, 8.322, 24.534], [8.848, 3.081, 19.123], [7.225, 5.992, 21.333], [0.252, 5.659, 23.431], [5.503, 9.791, 23.138], [3.753, 5.658, 23.429], [7.253, 1.773, 24.901], [7.147, 6.278, 16.631], [7.253, 5.656, 23.429], [2.001, 7.072, 22.95], [2.002, 3.069, 24.526], [7.253, 10.907, 23.427], [3.752, 4.215, 24.954], [0.849, 9.163, 14.686], [3.907, 4.227, 17.543], [6.889, 8.364, 17.273], [8.946, 6.657, 17.304], [6.77, 2.258, 14.312], [3.73, 5.262, 16.116], [9.913, 7.377, 17.825], [0.24, 10.021, 17.387], [2.038, 6.212, 19.028], [0.337, 3.08, 16.204], [7.058, 4.439, 17.702], [7.323, 3.099, 21.166], [1.346, 10.239, 16.048], [0.681, 7.246, 17.308], [1.368, 0.873, 19.185], [1.8, 8.843, 19.269], [10.572, 3.027, 21.054], [1.834, 6.768, 17.764], [6.59, 3.075, 13.239], [9.055, 9.801, 13.609], [9.1, 10.654, 19.429], [7.202, 0.978, 14.14], [0.376, 9.855, 19.621], [10.617, 4.208, 14.978], [7.073, 9.393, 16.32], [0.727, 4.012, 17.688]]}, "run_times": ["melt and quench of 2 cells with the learned potential PET-MAD, 64 runs (170 atoms): 2,168 to 5,358 s each on 4 vCPUs (AMD EPYC, Intel Xeon).", "r²SCAN relaxation, 128 runs (170 atoms): 112 to 1,341 s each on 16 vCPUs (AMD EPYC, Intel Xeon).", "HSE06 single point, 4 runs (170 atoms): 652 to 922 s each on 16 vCPUs (AMD EPYC, Intel Xeon)."]}